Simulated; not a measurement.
{"formula": "Na2HPO4·H2O", "space_group": "P-1", "property": "lattice thermal conductivity", "of": {"temperature_K": 600}, "method": {"name": "the phonons' Boltzmann equation with three-phonon, four-phonon and isotope scattering, and wave-like tunnelling between branches, on forces from r²SCAN", "program": "The DFT code, phono3py 4.13 and FourPhonon 1.3, with our own scripts for the force constants", "known_error": "In our tests near 300 K, some in PBEsol, crystals that were too anharmonic for this method or had imaginary modes came out at 0.3 to 4 times the measured value."}, "notes": ["The crystal is taken as perfectly ordered, and any mixing of its elements on one kind of site, as in a solid solution, would usually lower the conductivity, and greatly if their masses differ widely.", "An element's sites are numbered in the order in which the structure lists them.", "Wavevectors q are in the reciprocal axes of the conventional cell.", "The remaining notes are on the crystal's structure and ground state.", "The gap in r²SCAN is typically 20 to 30% too narrow, by our tests."], "caution": "Some of these results are doubtful; see the notes after them.", "values": {"conductivity_W_per_m_K": null}, "structure": {"cell": {"a": 5.547, "b": 5.689, "c": 7.894, "alpha": 103.38, "beta": 107.89, "gamma": 102.33}, "sites": [["Na", "2i", 0.0166, 0.1647, 0.2147], ["Na", "2i", 0.2329, 0.7771, 0.4301], ["H", "2i", 0.2505, 0.3623, 0.9437], ["H", "2i", 0.3007, 0.7829, 0.1156], ["H", "2i", 0.4454, 0.0719, 0.1589], ["P", "2i", 0.3695, 0.4151, 0.7057], ["O", "2i", 0.2048, 0.2682, 0.8084], ["O", "2i", 0.2715, 0.9414, 0.0992], ["O", "2i", 0.2707, 0.6413, 0.6883], ["O", "2i", 0.3038, 0.2142, 0.5203], ["O", "2i", 0.3323, 0.5058, 0.1715]], "relaxed_in": "r²SCAN", "starting_structure": "a calculated one from the Materials Project"}, "ground_state": {"method": "r²SCAN", "program": "dft", "energy_above_hull_meV_per_atom": 0, "magnetic_order": "none"}, "notes_on_the_results": {"notes": ["The conductivity isn't settled, since the calculation gives its phonons a mean width of 21.1% of their frequencies, counting none as over 100%, which is too wide for the method, whose limit is 8%. That width may be the method's error, since the crystal has stiff bonds, with phonons up to 3513 cm⁻¹, and where such bonds swing, as in a molecular ion, this method can overstate four-phonon scattering. Without four-phonon scattering, whose calculated rates are unsure once they are so high, the mean width would be 6.0%. The fitted force constants give no imaginary phonon.", "The solution itself came to 1.52 W/(m K), as a mean over directions. That and the figures below may be far off, and count as no values. In our tests, crystals that were too anharmonic mostly came out at 0.4 to 0.9 times their measured conductivities, but CuI at 4 times. The force constants were fitted to the forces in 142 randomly displaced supercells, with Born charges found by perturbation theory with r²SCAN.", "By direction, the solution came to 1.20 W/(m K) along a, 1.82 along b and 1.38 along c, and its principal values are 1.16, 1.49 and 1.91. The lowest lies 21° from a.", "The heat capacity is 3.22 MJ/(m³ K). In displacements as large as classical thermal motion's, the cubic forces are 24% of the harmonic ones. The strongest bonds set that figure, which says little of a loosely held atom. Over all the modes, most of which carry little heat, the phonons' widths are on average 21.1% of their frequencies, and would be 6.0% without four-phonon scattering. Four-phonon collisions make 41% of the scattering of those that carry the heat.", "Half of the heat is carried by phonons below 55 cm⁻¹, and nine tenths below 195, in a spectrum that reaches 3513 and whose widest gap runs from 1667 to 2994. Half is carried by free paths of over 2.8 nm, in modes that hold 0.63% of the heat capacity. Half is carried by phonons that are faster than 2.6 km/s, and half by those that live longer than 1.1 ps. These medians follow whichever modes still carry the heat, so more scattering can raise them.", "By frequency, in steps of 50 cm⁻¹ from zero, the shares of the heat are 38, 37, 10, 6, 3, 1 and 1%, with 5% above 350. By branch, counted from the lowest at each wavevector, the first 6 carry 24, 29, 19, 3, 3 and 1%, and the other 60 together 21%.", "These are the 8 modes with the largest shares of the heat on this mesh of 315 wavevectors, each with its number of equivalent wavevectors, its frequency, speed and lifetime, and their joint share: branch 3 at q = (1/9, 0, −1/5), ×2, 51 cm⁻¹, 5.3 km/s, 1.8 ps, 2.9%; branch 2 at q = (0, 0, 1/5), ×2, 27 cm⁻¹, 2.9 km/s, 5.6 ps, 2.6%; branch 1 at q = (0, 0, 1/5), ×2, 24 cm⁻¹, 2.6 km/s, 6.8 ps, 2.6%; branch 3 at q = (1/9, 0, 0), ×2, 37 cm⁻¹, 4.9 km/s, 2.3 ps, 2.5%; branch 3 at q = (0, 1/7, 0), ×2, 52 cm⁻¹, 5.5 km/s, 1.4 ps, 2.5%; branch 3 at q = (0, 0, 1/5), ×2, 54 cm⁻¹, 5.5 km/s, 1.4 ps, 2.4%; branch 2 at q = (1/9, −1/7, 0), ×2, 30 cm⁻¹, 3.1 km/s, 3.7 ps, 1.9%; branch 1 at q = (0, 1/7, 0), ×2, 28 cm⁻¹, 3.3 km/s, 3.1 ps, 1.9%. The modes nearest Γ also stand for the longer waves that the mesh misses, so their shares, and those of the lowest frequencies, depend on the mesh. The four-phonon rates are sampled at random, so the lifetime and share of a mode that is scattered mostly that way can be far off.", "It would be 27% higher without four-phonon scattering, the same with one isotope of each element, and the same by relaxation times. Tunnelling between modes gives 74% of it, or 1.1 W/(m K), which is left out of the shares of the heat above. Our own correction for the longest sound waves, which phono3py's mesh samples poorly, gives 5% of the conductivity. In grains of 100 nm, whose walls scatter every phonon, it is 1.49 W/(m K), or 98% as much. That includes 1.1 W/(m K) of tunnelling, which was calculated again with the walls' scattering added to the modes' widths. Of the heat in those grains, tunnelling aside, half is carried below 57 cm⁻¹ and nine tenths below 201, and the lowest three branches carry 70%. With tunnelling, the conductivity within such a grain is 1.18 W/(m K) along a, 1.80 along b and 1.35 along c. Tunnelling isn't calculated again for the mean values without four-phonon scattering and with one isotope of each element, but is held at 1.1 W/(m K).", "By the fitted force constants, the lowest optical mode at Γ is 84 cm⁻¹, with 56% of its kinetic energy on O (21% on O3 and 19% on O1), 23% on Na (16% on Na2) and 19% on P; and the lowest mode of the waves that double the cell, at q = (0, 0, 1/2), is 54 cm⁻¹, moving the atoms mostly along b, with 46% of its kinetic energy on O (12% on O3 and 12% on O4), 33% on Na (19% on Na2 and 14% on Na1) and 19% on P. A mode can be low because its atoms are heavy, so these shares needn't show which atom is held most loosely.", "At 600 K its phonons are strongly damped. Heat then also shifts their frequencies, which is left out, and can change the value by a third or more. The widths and the four-phonon share may be too high, and the conductivity too low, since the crystal has stiff bonds, with phonons up to 3513 cm⁻¹, and where such bonds swing, as in a molecular ion, this method can overstate four-phonon scattering. Hydrogen's zero-point motion is large, and its effect on the force constants is left out. In our test, r²SCAN gave LiH 1.5 times its measured conductivity, and NaH 3 times a pressed pellet's.", "A separate calculation of its harmonic spectrum, by frozen waves, found no imaginary mode at its own wavevectors."]}, "run_times": {"this_property": ["Drawing of randomly displaced supercells: 4 s on 4 vCPUs (AMD EPYC).", "r²SCAN single point, 132 runs: from 5 s (88 atoms, 4 k-points) to 15 s (110 atoms, 2×2×2 k-mesh) on 16 vCPUs (AMD EPYC), summing to 20 min.", "r²SCAN single point, 14 runs (66 atoms): from 10 s (4 k-points) to 19 s (6 k-points) on 4 vCPUs (AMD EPYC), summing to 3.6 min.", "r²SCAN DFPT permittivity and Born charges with their ground state (22 atoms, 48 k-points, further k-points of its own for the field's response): 14 s on 16 vCPUs (AMD EPYC).", "phono3py and FourPhonon, phonon Boltzmann transport with three-phonon scattering and randomly sampled four-phonon processes, after a fit of force constants to given forces (22 atoms, 315 three-phonon q-points): 13 min on 16 vCPUs (AMD EPYC).", "Together these used 9.1 vCPU-hours."]}}